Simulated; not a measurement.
{"property": "XPS core-level shifts at a defect", "host": "4H-SiC", "formula": "SiC", "space_group": "P6_3mc", "defect": "C on a site of Si next to O on a site of C", "symbol": "C_Si–O_C(0)", "charge": 0, "series": ["Core-level shifts of O in 4H-SiC", "Core-level shifts of the host's atoms around a guest on a site of C next to C on a site of Si in 4H-SiC"], "method": "Every value is calculated by DFT, and not measured, in the plane-wave PAW program VASP 6.6.1. The cell has 160 sites, on a lattice from r²SCAN in our DFT code, with one mean-value k-point, a cutoff of 410 eV and the PAW files C, O and Si_GW. The start is the lowest state of this charge in an earlier search of many sites, shapes and spins, in r²SCAN and HSE06. Its relaxation is in the meta-GGA r²SCAN, as a closed shell. That state's bonds, charges and core levels are used to choose at most three atoms, within 5.5 Å of the defect. On that structure, r²SCAN, the screened hybrid HSE06 and the GGA PBEsol give each one's binding energy as the difference of two total energies (ΔSCF), without and with a whole core hole. Its electron leaves the cell, the valence electrons relax, and the atoms and the other core electrons are held. The hole has no spin, and there is no spin–orbit coupling. Such an energy holds a constant of the PAW file, so only its shift is given, from a reference in the same supercell. Our own code aligns each cell with the perfect one by its far atoms' core levels, and takes out the potential of a charged defect's images, as Kumagai and Oba's point charges (Phys. Rev. B 89, 195205) in the crystal's calculated static permittivity. Bader charges are from critic2, with the smooth valence density summed in the whole density's basins, so they can differ from all-electron ones. The warm-ups start from neutral atoms' density, which in a charged cell draws a harmless warning from VASP's mixer (BRMIX).", "definitions": "A positive shift is to a higher binding energy. It's that between two peaks of one sample, with one Fermi level, in the limit of few defects. A defect that moves the Fermi level also moves all the peaks together, which isn't counted. A charged defect's own potential is counted, with no screening by free carriers or by a nearby defect of the other sign. The initial-state part is from the Kohn–Sham core level in the ground state, and the screening part is the rest, which is negative where the electrons screen the hole better than at the reference. The final state is the one that an SCF with a closed shell reached, and there are no satellites, widths or intensities. Few atoms lie beside a dilute defect, so a shift doesn't show that its peak could be seen. A small v is a vacancy.", "lab_check": "This method missed its lab check, whose mark was a mean miss of 25%. On 36 shifts of a host's atom with one or two known bonds changed, r²SCAN's mean miss was 0.63 eV, or 56% of the measured shifts' mean size (59% in HSE06 and 52% in PBEsol). Of the 34 that were measured at 0.3 eV or more, it gave 33 the right sign and 1 almost no shift, but it gave the smaller shift of Si–H in silicon the wrong sign. All are lines of O, C, Si, Ge or As, so no metal's line was checked, and none was measured at a lone defect in a bulk crystal. They are of the same bond at a surface, at an interface or in a film, where its strain, screening and charge differ. Our shift was too large in 13 of the 14 where our defect was charged (mostly O–H), and too small in 15 of the 22 where it was neutral. On 6 shifts between two forms of a guest, mostly in heavily doped or implanted samples, r²SCAN's mean miss was 2.55 eV (89%), with every sign right. Most of that miss is from two shifts in SiO₂ between forms of opposite charge, which it made about 2.5 times too large.", "known_error": "In our tests in r²SCAN, a cell about twice as large moved 35 shifts at 16 charged defects by a mean 0.02 eV (1.5% of their mean size) and at most 0.08, and 12 shifts at 6 neutral ones by a mean 0.04 eV (6%) and at most 0.15, at a deep defect in silicon. A cutoff of 600 eV with harder PAW files for the light elements moved 20 shifts by a mean 0.01 eV (0.7%). Like atoms' core levels in the perfect cells differ by up to 0.04 eV, and mostly by under 0.01, so a shift of under 0.1 eV means little. Searching 61 defects again, with three times the random moves, found a lower state at 7 of their 183 stable charges (4%).", "notes": ["In our tests on a few gas molecules, the frozen core of this PAW file for Si made Si 2p shifts about 10% larger than all-electron ΔSCF's in PySCF with bonds to F or Cl, and about 20% with bonds to O."], "lines": [{"line": "O 1s", "atom": "O2", "which": "the defect's own O", "neighbours_in_r²SCAN": "3 Si at 1.83 to 1.84 Å", "Bader_charge_in_r²SCAN_e": -1.67, "against": "the line of O_C(+2) in the same crystal", "shift_eV": {"r²SCAN": -1.17, "HSE06": -1.17, "PBEsol": -1.15}, "agreement_between_methods": "The three methods agree on the sign. They span 0.02 eV, or 2% of their mean size.", "parts_in_r²SCAN_eV": {"initial_state": -1.7, "screening": 0.53}, "alignment_and_images_included_in_r²SCAN_eV": -0.74, "reference_sites_in_r²SCAN": [{"neighbours": "4 Si at 2.00 to 2.02 Å", "Bader_charge_e": -1.66}]}, {"line": "C 1s", "atom": "C1", "which": "part of the defect itself, on no site of C's own or sharing one", "neighbours_in_r²SCAN": "3 C at 1.60 to 1.61 Å", "Bader_charge_in_r²SCAN_e": -0.28, "against": "the mean line of C's sites in the perfect crystal", "shift_eV": {"r²SCAN": 1.04, "HSE06": 0.98, "PBEsol": 1.1}, "agreement_between_methods": "The three methods agree on the sign. They span 0.12 eV, or 12% of their mean size.", "parts_in_r²SCAN_eV": {"initial_state": 1.68, "screening": -0.64}, "alignment_and_images_included_in_r²SCAN_eV": -0.07, "reference_sites_in_r²SCAN": [{"share": 0.5, "neighbours": "4 Si at 1.88 to 1.90 Å", "Bader_charge_e": -2.73, "shift_from_the_mean_eV": -0.03}, {"share": 0.5, "neighbours": "4 Si at 1.89 Å", "Bader_charge_e": -2.73, "shift_from_the_mean_eV": 0.03}]}, {"line": "Si 2p", "atom": "Si6", "which": "the Si whose bonds the defect changes most, or one of several such, which is on or near a site of its own, 1.8 Å from the nearest part of the defect", "neighbours_in_r²SCAN": "1 O at 1.83 Å and 3 C at 1.85 to 1.86 Å", "Bader_charge_in_r²SCAN_e": 2.81, "against": "the line of Si on the same kind of site in the perfect crystal", "shift_eV": {"r²SCAN": 1.05, "HSE06": 1.09, "PBEsol": 0.94}, "shift_from_the_mean_line_of_all_its_sites_eV": {"r²SCAN": 1.07, "HSE06": 1.11, "PBEsol": 0.96}, "agreement_between_methods": "The three methods agree on the sign. They span 0.15 eV, or 15% of their mean size.", "parts_in_r²SCAN_eV": {"initial_state": 0.97, "screening": 0.08}, "alignment_and_images_included_in_r²SCAN_eV": -0.07, "reference_sites_in_r²SCAN": [{"share": 0.5, "neighbours": "4 C at 1.88 to 1.89 Å", "Bader_charge_e": 2.74, "shift_from_the_mean_eV": -0.02}, {"is_this_atom's": true, "share": 0.5, "neighbours": "4 C at 1.89 to 1.90 Å", "Bader_charge_e": 2.73, "shift_from_the_mean_eV": 0.02}]}], "structure_in_r²SCAN": {"shape": "One C lies 0.74 Å from a 4-fold site of Si, with 3 C at 1.60 to 1.61 Å. One O lies 0.37 Å from a 4-fold site of C, with 3 Si at 1.83 to 1.84 Å. Those two atoms are 2.99 Å apart. The site of Si that holds C is of kind 1 of 2, which has 4 C at 1.88 to 1.89 Å in the perfect crystal. The site of C that holds O is of kind 1 of 2, which has 4 Si at 1.88 to 1.90 Å in the perfect crystal.", "largest_force_eV_per_Å": 0.03, "triplet_above_the_closed_shell_at_this_structure_and_k_point_eV": 1.08, "nearest_and_most_shifted_atoms": {"columns": "atom, x, y and z (Å from the defect's middle), Bader charge (e), and initial-state shift (eV; C 1s, O 1s and Si 2p) from its own site in the perfect crystal, or for one of the defect's own atoms from its reference", "rows": ["C1 0.000 1.407 0.507 -0.28 +1.68", "O2 0.001 -1.407 -0.506 -1.67 -1.70", "C3 0.002 0.782 1.982 -2.07 +0.45", "C4 -1.385 1.576 -0.286 -2.05 +0.52", "C5 1.386 1.583 -0.284 -2.05 +0.50", "Si6 0.004 -1.123 -2.310 +2.81 +0.97", "Si7 -1.561 -2.032 0.235 +2.80 +0.93", "Si8 1.564 -2.031 0.232 +2.80 +0.92", "Si9 -1.475 3.356 0.285 +2.73 -0.30", "Si10 0.001 2.509 2.704 +2.72 -0.31", "Si11 1.487 3.367 0.281 +2.73 -0.28", "C12 1.537 -3.771 -0.386 -2.74 +0.12", "C13 -1.540 -3.773 -0.383 -2.74 +0.14", "C14 -1.535 -1.975 -2.889 -2.74 +0.21", "C15 1.540 -1.978 -2.892 -2.74 +0.22", "C16 -1.553 3.406 2.160 -2.76 -0.28"]}, "references": {"O_C(+2)": "One O lies on a 4-fold site of C, with 4 Si at 2.00 to 2.02 Å. The site of C that holds O is of kind 1 of 2, which has 4 Si at 1.88 to 1.90 Å in the perfect crystal."}, "primitive_cell_Å": ["3.0779 0.0000 0.0000", "-1.5390 2.6655 0.0000", "0.0000 0.0000 10.0772"], "supercell_matrix": [[0, 4, 0], [2, -1, -1], [-5, -2, 0]], "nearest_image_Å": 12.3}, "run_times": ["r²SCAN relaxation in VASP, with core levels and a triplet's single point, 2 runs (160 atoms): 590 to 726 s each on 16 vCPUs (AMD EPYC, Intel Xeon).", "r²SCAN relaxation of the perfect cell in VASP, with core levels and Bader charges (160 atoms): 369 s on 16 vCPUs (AMD EPYC).", "r²SCAN single point in VASP, and its Bader charges in critic2, 3 runs (160 atoms): 188 to 310 s each on 16 vCPUs (AMD EPYC, Intel Xeon).", "r²SCAN single points without a core hole and with each, in VASP, from a semilocal warm-up, 4 runs (160 atoms): 379 to 752 s each on 16 vCPUs (AMD EPYC).", "HSE06 single point without a core hole, in VASP, from a semilocal warm-up, 3 runs (160 atoms): 651 to 758 s each on 16 vCPUs (AMD EPYC).", "HSE06 single point with a core hole, in VASP, from a semilocal warm-up, 8 runs (160 atoms): 397 to 773 s each on 16 vCPUs (AMD EPYC).", "PBEsol single points without a core hole and with each, in VASP, from a semilocal warm-up, 4 runs (160 atoms): 113 to 387 s each on 16 vCPUs (AMD EPYC).", "PBEsol single point without a core hole, in VASP, from a semilocal warm-up (160 atoms): 72 s on 16 vCPUs (AMD EPYC)."]}